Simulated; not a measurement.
{"formula": "C3H3BrN2", "space_group": "P2_1/c", "property": "relaxed structure and formation energy", "method": {"name": "r²SCAN+rVV10", "program": "dft", "known_error": "On molecular and organic crystals with hydrogen in our tests, none with a Hubbard U, it put 14 formation energies 0.1 eV per atom below their measured enthalpies, and made volumes 5% too small, on average. Its competing phases and elements may have used any of our builds. Put on one zero, their energies agreed within 0.13 meV per atom in nine of ten, but about one magnetic run in fifty ended in another state."}, "notes": ["The hull is built from a list of measured and predicted phases of these elements, in the same method. Most of those were relaxed by a learned potential and then loosely by DFT, which in a few left the potential's cell as it was.", "The formation energy leaves out zero-point energy, which matters with so much hydrogen, and in our tests those of compounds rich in N–H bonds lay 0.06 to 0.19 eV per atom below their measured enthalpies.", "The cohesive energy is relative to free atoms, and not to free molecules.", "An organic compound can lie far above the hull and still keep, since its bonds change only over high barriers.", "The groups are judged by their atoms' distances, and leave out bonds to metals.", "A label such as C1 counts that element's sites, in the structure's order.", "The formation energy is relative to graphite, H₂ molecules, N₂ molecules and solid Br₂.", "In a crystal of molecules, the gap in r²SCAN+rVV10 was typically 35 to 45% narrower than by G₀W₀ in our tests."], "structure": {"cell": {"a": 3.807, "b": 12.314, "c": 9.811, "beta": 107.21}, "sites": [["C", "4e", -0.0014, 0.2228, 0.0704], ["C", "4e", 0.2253, 0.1259, 0.5141], ["C", "4e", 0.2389, 0.1265, 0.6551], ["H", "4e", 0.0442, 0.2502, 0.3586], ["H", "4e", 0.1273, 0.6436, 0.4415], ["H", "4e", 0.3112, 0.0681, 0.4482], ["N", "4e", 0.0696, 0.2232, 0.4622], ["N", "4e", 0.098, 0.22, 0.6905], ["Br", "4e", 0.4422, 0.0188, 0.791]], "relaxed_in": "r²SCAN+rVV10", "before_relaxation": {"source": "a measured one from the Crystallography Open Database", "space_group": "P2_1/c", "cell": {"a": 3.94, "b": 12.582, "c": 9.82, "beta": 106.93}, "sites": [["C", "4e", 0.0138, 0.2261, 0.0746], ["C", "4e", 0.2331, 0.1271, 0.519], ["C", "4e", 0.2415, 0.1272, 0.6585], ["H", "4e", 0.06, 0.248, 0.384], ["H", "4e", 0.089, 0.6572, 0.4337], ["H", "4e", 0.3134, 0.0727, 0.4688], ["N", "4e", 0.0855, 0.2214, 0.4675], ["N", "4e", 0.1044, 0.2175, 0.6936], ["Br", "4e", 0.4281, 0.0212, 0.793]]}}, "values": {"formation_energy_eV_per_atom": -0.007, "energy_above_hull_meV_per_atom": 301, "cohesive_energy_eV_per_atom": 4.59, "band_gap_eV": 4.31, "gap_is_direct": false, "least_direct_gap_eV": 4.41, "density_g_per_cm3": 2.22, "volume_Å3_per_atom": 12.2, "magnetic_order": "none", "covalent_groups_of_non_metals_per_formula_unit": {"C3H3BrN2": 1}, "dimensions_of_bonding": 0, "is_polar": false, "nearest_neighbours_Å": {"H–N": 1.05, "C–H": 1.08, "C–N": 1.33, "C–Br": 1.88}, "neighbours": {"C1": "1 H at 1.08 Å and 2 N at 1.33 and 1.35 Å (N–C–N 112°)", "C2": "1 H at 1.08 Å, 1 N at 1.37 Å and 1 C at 1.37 Å (N–C–C 105°)", "C3": "1 N at 1.36 Å, 1 C at 1.37 Å (N–C–C 111°) and 1 Br at 1.88 Å", "H1": "1 N at 1.05 Å, facing 1 N at 1.76 Å (N–H···N 167°)", "H2 and H3": "1 C at 1.08 Å", "N1": "1 H at 1.05 Å and 2 C at 1.35 and 1.37 Å (C–N–C 108°)", "N2": "2 C at 1.33 and 1.36 Å (105° apart)", "Br": "1 C at 1.88 Å"}, "lowest_mixture_of_other_formulas": [{"formula": "NH4Br", "space_group": "P-43m", "share_of_atoms": 0.417, "formation_energy_eV_per_atom": -0.6, "structure_is_from": "the Materials Project"}, {"formula": "C", "share_of_atoms": 0.333}, {"formula": "N2", "space_group": "P4_2/mnm", "share_of_atoms": 0.139, "formation_energy_eV_per_atom": -0.047, "structure_is_from": "the Materials Project"}, {"formula": "NH4Br3", "space_group": "Pnma", "share_of_atoms": 0.111, "formation_energy_eV_per_atom": -0.467, "structure_is_by_analogy": true}], "energy_above_that_mixture_meV_per_atom": 301}, "measured": ["The calculation began from the structure of COD 8107642 (doi:10.1515/ncrs-2014-0232).", "Measured: volume 12.94 Å³/atom (200 K, diffraction)."], "notes_on_the_results": {"notes": ["DFT reaches this structure both by itself and after a learned potential has taken the relaxation's first steps. No distortion of lower symmetry was looked for, except any that an order of spins or orbitals brings, so the crystal may be unstable against one.", "Its volume ends 6% smaller than in the measured structure from which it began. The calculation leaves out thermal and zero-point expansion.", "The strongest bonds, judged by their lengths, form separate C₃H₃N₂Br groups, and the shortest contact between those is H–N at 1.76 Å. Between atoms other than H it is N–N at 2.79 Å.", "No moments survive from a start with parallel spins.", "The band gap is indirect, from Γ to the zone-boundary point k = (0.5, 0, 0). The least direct gap lies at a point near k = (0.11, 0, −0.57). Here k is in the reciprocal axes of the conventional cell."]}, "run_times": {"relaxation_and_ground_state": ["The learned potential PET-MAD, first guess at the structure, which DFT may not use (36 atoms): 14 s on 4 vCPUs (Intel Xeon).", "r²SCAN+rVV10 single point, 2 runs (36 atoms, 20 k-points, spin-polarised): 10 to 12 s each on 16 vCPUs (AMD EPYC).", "r²SCAN+rVV10 relaxation, 5 runs (36 atoms): from 5 s (20 k-points, 2 steps) to 20 s (20 k-points, 12 steps) on 16 vCPUs (AMD EPYC), summing to 62 s.", "r²SCAN+rVV10 single point with band energies, 3 runs (36 atoms, 20 k-points): from 7 s (bands at 10 k-points) to 11 s (bands at 80 k-points) on 16 vCPUs (AMD EPYC), summing to 27 s.", "Together these used 31 vCPU-minutes."]}}